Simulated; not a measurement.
{"formula": "C12H19NO4", "space_group": "P2_1", "property": "effective masses", "method": {"name": "r²SCAN+rVV10 without spin–orbit coupling or phonons, as the bare bands' conductivity masses, averaged over each edge's carriers at 300 K", "program": "The DFT code and BoltzTraP2 26.3.1"}, "notes": ["A carrier's mass is the harmonic mean over directions.", "The distance to the next band is the least at one k-point, among the states within 0.1 eV of the edge.", "A density-of-states mass gives the effective density of states at 300 K, and can lie under the conductivity mass where a band isn't parabolic.", "Values are capped at 50 mₑ. A heavier mass is only rough, and the interpolation's noise can make it far too light.", "The remaining notes are on the crystal's structure and ground state.", "In a crystal of molecules, the gap in r²SCAN+rVV10 was typically 35 to 45% narrower than by G₀W₀ in our tests."], "structure": {"cell": {"a": 9.327, "b": 5.974, "c": 10.759, "beta": 101.36}, "sites": [["C", "2a", -0.0008, 0, 0.2716], ["C", "2a", 0.0679, 0.657, 0.6454], ["C", "2a", 0.1674, 0.0459, 0.9164], ["C", "2a", 0.2717, 0.4529, 0.1914], ["C", "2a", 0.2995, 0.3109, 0.0794], ["C", "2a", 0.3081, 0.093, 0.5731], ["C", "2a", 0.373, 0.8838, 0.5692], ["C", "2a", 0.3839, 0.4361, 0.9944], ["C", "2a", 0.3828, 0.2604, 0.6493], ["C", "2a", 0.4162, 0.5073, 0.2779], ["C", "2a", 0.4798, 0.7178, 0.2769], ["C", "2a", 0.4902, 0.3413, 0.3564], ["H", "2a", 0.0076, 0.8157, 0.6404], ["H", "2a", 0.0602, 0.6915, 0.4631], ["H", "2a", 0.058, 0.0051, 0.8658], ["H", "2a", 0.0905, 0.1768, 0.0668], ["H", "2a", 0.1009, 0.3662, 0.9524], ["H", "2a", 0.1796, 0.6945, 0.6966], ["H", "2a", 0.149, 0.7148, 0.2078], ["H", "2a", 0.2135, 0.9015, 0.972], ["H", "2a", 0.2003, 0.1253, 0.5169], ["H", "2a", 0.2069, 0.3503, 0.2454], ["H", "2a", 0.2338, 0.0957, 0.8484], ["H", "2a", 0.3259, 0.5882, 0.9578], ["H", "2a", 0.3168, 0.7541, 0.5077], ["H", "2a", 0.3337, 0.4249, 0.6498], ["H", "2a", 0.3587, 0.1601, 0.1177], ["H", "2a", 0.4004, 0.3341, 0.9146], ["H", "2a", 0.42, 0.8472, 0.2178], ["H", "2a", 0.4398, 0.1784, 0.361], ["H", "2a", 0.4912, 0.4816, 0.0489], ["O", "2a", 0.0195, 0.5574, 0.8445], ["O", "2a", 0.066, 0.5688, 0.5246], ["O", "2a", 0.068, 0.8292, 0.3173], ["O", "2a", 0.1913, 0.6421, 0.1399], ["N", "2a", 0.1557, 0.2329, 0.0047]], "relaxed_in": "r²SCAN+rVV10", "starting_structure": "a measured one from the Crystallography Open Database"}, "values": {"electron_mass_mₑ": 6.4, "electron_masses_by_direction_mₑ": {"along b": 2.9, "at 13° from a": 14, "at 13° from the normal to the ab plane": 23}, "electron_density_of_states_mass_mₑ": 4.8, "effective_density_of_conduction_states_at_300_K_per_cm3": 2.7e+20, "conduction_bottom_at": "Γ", "distance_to_the_next_conduction_band_eV": 0.1, "hole_mass_mₑ": 30, "hole_masses_by_direction_mₑ": {"along b": 17, "along a": 28, "normal to the ab plane": "over 50"}, "hole_density_of_states_mass_mₑ": 14, "effective_density_of_valence_states_at_300_K_per_cm3": 1.3e+21, "valence_top_at": "Γ", "distance_to_the_next_valence_band_eV": 0.0}, "ground_state": {"method": "r²SCAN+rVV10", "program": "dft", "energy_above_hull_meV_per_atom": 135, "magnetic_order": "none"}, "notes_on_the_results": {"notes": ["Holes, whose edge lies at Γ: 17.2 mₑ along b, 28.0 along a and 210 normal to the ab plane, with a harmonic mean of 30.4. Their density-of-states mass, with all bands and valleys, is 13.6 mₑ. At the edge's own wavevector, the next band lies 0.15 eV lower. Among the states within 0.1 eV of the edge, that vertical distance falls to zero."], "on_the_method": {"known_error": "We have no test on crystals of molecules or on bands as narrow as its electrons' and holes', whose masses depend strongly on the functional, and whose real carriers often hop as small polarons."}}, "run_times": {"this_property": ["r²SCAN+rVV10 single point with band energies, 5 runs (72 atoms, 18 k-points): from 8 s (bands at 1 k-point) to 1.9 min (bands at 320 k-points) on 16 vCPUs, summing to 4.3 min.", "BoltzTraP2, band interpolation and Boltzmann transport (72 atoms, 12 bands, 138 irreducible k-points): 7 s on 4 vCPUs (AMD EPYC).", "Together these used 69 vCPU-minutes."]}}